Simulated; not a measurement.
{"formula": "BaScTe3", "space_group": "Pnma", "property": "plasma frequency and Fermi velocity", "method": {"name": "r²SCAN+rVV10", "program": "The DFT code and BoltzTraP2 26.3.1", "known_error": "In our tests on 28 metals, its plasma frequencies missed the measured ones by 13% in the median and were mostly too high, most of all in the magnets Fe and FeSn, at 1.7 and 2.6 times the measured."}, "notes": ["BoltzTraP2 interpolated the bands from 2772 irreducible k-points. The sums over the Fermi surface are at 300 K, without spin–orbit coupling. The plasma frequency is Drude's, unscreened. All electrons are taken to have one mean free path λ, which isn't calculated. Correlations that make electrons heavier are left out."], "values": {"plasma_frequency_eV": 1.99, "rms_fermi_velocity_1e5_m_per_s": 3.29, "resistivity_times_mean_free_path_1e-16_ohm_m2": 43.3, "lowest_plasma_frequency_eV": 1.47, "highest_plasma_frequency_eV": 2.67, "resistivity_times_mean_free_path_along_best_axis_1e-16_ohm_m2": 24.4, "resistivity_times_mean_free_path_along_worst_axis_1e-16_ohm_m2": 72.9}, "structure": {"cell": {"a": 9.428, "b": 4.368, "c": 16.062}, "sites": [["Ba", "4c", 0.0769, 0.25, 0.1747], ["Sc", "4c", 0.3391, 0.25, 0.9452], ["Te", "4c", 0.2055, 0.25, 0.7863], ["Te", "4c", 0.3375, 0.25, 0.5087], ["Te", "4c", 0.4724, 0.25, 0.1077]], "relaxed_in": "r²SCAN+rVV10", "starting_structure": "a calculated one from the Alexandria database"}, "ground_state": {"method": "r²SCAN+rVV10", "program": "dft", "energy_above_hull_meV_per_atom": 81, "magnetic_order": "none"}, "notes_on_the_results": {"notes": ["The plasma frequency is 2.67 eV along b, 1.63 along c and 1.47 along a, with a root mean square of 1.99. On their own k-mesh, these sums have 0.46 states per eV and atom at the Fermi level.", "The resistivity times λ is 24.4 × 10⁻¹⁶ Ω m² along b, 68.3 along c and 72.9 along a, with a harmonic mean of 43.3."]}, "run_times": {"this_property": ["r²SCAN+rVV10 single point with band energies, 13 runs (20 atoms, 72 k-points): from 24 s (bands at 36 k-points) to 6.4 min (bands at 924 k-points) on 16 vCPUs, summing to 36 min.", "BoltzTraP2, band interpolation and Boltzmann transport, 6 runs (20 atoms): from 2 s (10 bands, 66 irreducible k-points) to 47 s (11 bands, 2,772 irreducible k-points) on 4 vCPUs (AMD EPYC), summing to 67 s.", "Together these used 9.6 vCPU-hours."]}}